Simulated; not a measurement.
{"formula": "Cs4AcU3Se8", "space_group": "R-3m", "property": "magnetic ground state among collinear orders", "method": {"name": "r²SCAN+rVV10", "program": "dft", "known_error": "On compounds of Ce, Yb and the actinides in our tests, it told rightly whether a magnet has a net moment or is an antiferromagnet in 29 of 41, and gave moments to 30 of 43 that have no magnetic order."}, "notes": ["The moments are spins alone, and a site's is that within a sphere whose radius is about 0.4 of its atom's shortest bond.", "A label such as Se1 counts that element's sites, in the structure's order.", "The values with spin–orbit coupling rest on a further run, with no atom moved and the spins started along c. All the others leave it out. A small change in an actinide's spin doesn't show that the coupling matters little.", "A partly filled 5f shell has several states in r²SCAN, and a calculation can end in one that is up to 0.1 eV per atom above the lowest, with another gap and another ranking of the magnetic orders.", "The moments on uranium are the spins alone, without the orbital moment, which opposes the spin and is usually as large or larger. The real moments on uranium, and their order, may be quite different, or they may vanish.", "r²SCAN puts the filled 5f levels of uranium too high and the empty ones too low, so the real gap may be much wider than r²SCAN's."], "caution": "Some of these results are doubtful; see the notes after them.", "values": {"magnetic_order": "ferromagnetic", "kind_of_order_is_decided_in_this_method": false, "net_moment_μB_per_formula_unit": 9.0, "magnetisation_T": 0.19, "site_moments_μB": {"U": 2.74, "Se1": -0.04}, "with_spin_orbit": {"sizes_of_spin_moments_μB": {"U": 2.56}, "net_spin_moment_μB_per_formula_unit": 8.67}, "without_it_on_the_same_k_points": {"sizes_of_spin_moments_μB": {"U": 2.74}, "net_spin_moment_μB_per_formula_unit": 9.0}}, "structure": {"cell": {"a": 8.842, "c": 25.027}, "sites": [["Cs", "3a", 0, 0, 0], ["Cs", "9e", 0.5, 0, 0], ["Ac", "3b", 0, 0, 0.5], ["U", "9d", 0.5, 0, 0.5], ["Se", "6c", 0, 0, 0.2299], ["Se", "18h", 0.1612, 0.8388, 0.1019]], "relaxed_in": "r²SCAN+rVV10", "starting_structure": "a calculated one from the Alexandria database"}, "ground_state": {"method": "r²SCAN+rVV10", "program": "dft", "energy_above_hull_meV_per_atom": 9}, "notes_on_the_results": {"notes": ["By their coarse meshes of k-points, the list's energies can be several meV off.", "The magnetic order is undecided, since the lowest states are too close to rank with confidence. One of them has opposed spins and no net moment, and the values are for another.", "This is the lowest state found from five collinear starts. The list's distances and energies, per U, are from rougher runs with fewer k-points, on the structure relaxed from parallel spins. With the two compared states relaxed and with the full k-points, the best other state lies 0.4 meV per U higher. The list leaves out the state without moments, which lies at +1870."]}}